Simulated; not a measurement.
{"formula": "Ag2ZnSiTe4", "space_group": "I-42m", "property": "electronic permittivity and Born charges", "method": {"name": "HSE06 perturbation theory, with the ions held, on the structure from r²SCAN+rVV10", "program": "dft", "known_error": "In our tests of HSE06 on 19 crystals without moments, the electronic permittivity was typically 2% from the measured one, and at worst 35% too low."}, "notes": ["The structure's stability wasn't tested in HSE06.", "The remaining notes are on the crystal's structure and ground state.", "The ground state's two gaps alone don't show whether spin–orbit coupling has inverted the bands.", "r²SCAN+rVV10 puts Cu's and Ag's filled d levels too high, so such a compound's gap is typically 0.6 to 1.1 eV too narrow, and can close.", "With spin–orbit coupling a gap in r²SCAN+rVV10 is usually too narrow, unless the bands are inverted, so it needn't be nearer the real one than the gap without."], "caution": "Some of these results are doubtful; see the notes after them.", "values": {"electronic_permittivity": null, "refractive_index": null, "principal_refractive_indices": null, "birefringence": null, "reflectance_below_the_gap": null, "electronic_polarisability_Å3_per_formula_unit": null, "electronic_permittivity_tensor": null, "born_charges_e": null}, "structure": {"cell": {"a": 6.047, "c": 12.875}, "sites": [["Ag", "4d", 0, 0.5, 0.25], ["Zn", "2a", 0, 0, 0], ["Si", "2b", 0, 0, 0.5], ["Te", "8i", 0.2402, 0.2402, 0.3837]], "relaxed_in": "r²SCAN+rVV10", "starting_structure": "a guess, made by putting other elements into a structure that a learned potential had relaxed, and scaling its cell"}, "ground_state": {"method": "r²SCAN+rVV10", "program": "dft", "energy_above_hull_meV_per_atom": 34, "magnetic_order": "none"}, "notes_on_the_results": {"notes": ["The numbers that follow are only as calculated, and are too unsure to count as results. The response to a field didn't converge with the k-points of our usual mesh, and no finer one was run.", "Electronic permittivity ε∞, with the ions held: 7.57 in the plane of a and b and 7.96 along c, with a mean of 7.70. Well below the gap and above the vibrations, the mean gives a refractive index of 2.774, and the birefringence is 0.070, with the higher index for a field along c.", "Born charges in e, as means over directions: Ag +1.06, Zn +2.22 (principal values +1.47, +2.59 and +2.59), Si +2.28, Te −1.66 (principal values −2.47, −1.47 and −1.02).", "Where the gap without exact exchange is narrow or closed, as it is here, HSE06's electronic permittivity can be far off.", "Spin–orbit coupling may invert the bands, and these values, which leave it out, could then be far off."]}, "run_times": {"this_property": ["HSE06 single point (8 atoms, 32 k-points): 24 s on 16 vCPUs (AMD EPYC).", "HSE06 DFPT permittivity and Born charges with their ground state (8 atoms, 32 k-points): 13 min on 16 vCPUs (AMD EPYC).", "Together these used 3.6 vCPU-hours."]}}